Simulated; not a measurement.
{"formula": "Li4NpS5", "space_group": "I4/m", "property": "band gap", "method": {"name": "HSE06, without phonons or spin–orbit coupling", "program": "dft", "known_error": "We have no test on such magnets, and in our tests on four magnetic dioxides of actinides HSE06 missed the measured gap by 0.3 eV on average."}, "notes": ["Whether the gap is direct is judged in the zone of the magnetic cell, which is twice as large as the crystal's primitive cell and folds its bands.", "Spin–orbit coupling, which is left out, splits a partly filled f shell, and may change this gap markedly.", "The remaining notes are on the crystal's structure and ground state.", "A partly filled 5f shell has several states in r²SCAN, and a calculation can end in one that is up to 0.1 eV per atom above the lowest, with another gap and another ranking of the magnetic orders.", "The ground state's moments on neptunium are the spins alone, without the orbital moments that spin–orbit coupling brings. The real moments on neptunium, and their order, may be quite different, or they may vanish.", "r²SCAN puts the filled 5f levels of neptunium too high and the empty ones too low, so the real gap may be much wider than r²SCAN's.", "r²SCAN can choose the wrong magnetic order, or give one to a crystal that really has none."], "caution": "The crystal's structure or ground state is in some doubt; see the notes after the results.", "values": {"band_gap_eV": 1.59, "gap_type": "indirect, but nearly direct", "least_direct_gap_eV": 1.61, "band_gap_with_spin_orbit_eV": null}, "structure": {"cell": {"a": 8.29, "c": 5.277}, "sites": [["Li", "8h", 0.2017, 0.3866, 0], ["Np", "2a", 0, 0, 0], ["S", "2b", 0, 0, 0.5], ["S", "8h", 0.0877, 0.7121, 0]], "relaxed_in": "r²SCAN", "starting_structure": "a calculated one from the Alexandria database"}, "ground_state": {"method": "r²SCAN", "program": "dft", "energy_above_hull_meV_per_atom": 70, "band_gap_eV": 0.98, "band_gap_with_spin_orbit_eV": 0.76, "magnetic_order": "antiferromagnetic", "kind_of_order_is_decided_in_this_method": false}, "notes_on_the_results": {"notes": ["HSE06 with spin–orbit coupling isn't set up here for magnets. The change that the coupling makes in r²SCAN would leave a gap of 1.37 eV, but what it does to this partly filled shell there needn't hold in HSE06.", "The remaining notes are on the crystal's structure and ground state.", "The magnetic order is undecided, since the states that were compared may fill their orbitals differently."]}, "run_times": {"this_property": ["HSE06 single point with band energies (20 atoms, 24 k-points, bands at 9 k-points, spin-polarised): 16 min on 16 vCPUs (Intel Xeon).", "PBEsol+U single point, 6 runs (20 atoms, 12 k-points, spin-polarised): 20 to 36 s each on 4 vCPUs (Intel Xeon), summing to 2.9 min.", "PBEsol+U search for the lowest filling of the orbitals (20 atoms, 12 k-points, spin-polarised, light settings): 38 s on 4 vCPUs (Intel Xeon).", "HSE06 single point (20 atoms, 24 k-points, spin-polarised): 7.4 min on 16 vCPUs (Intel Xeon).", "Together these used 6.6 vCPU-hours."]}}